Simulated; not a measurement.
{"formula": "CaTaB4", "space_group": "P6/mmm", "property": "electric field gradients and quadrupole couplings", "method": {"name": "r²SCAN", "program": "dft", "known_error": "In our tests on 74 crystals, 83 quadrupole couplings of various elements lay typically 10% from the measured ones, and within 25% four times in five, though small ones can be far off."}, "notes": ["The gradients are for atoms at rest. Vzz is the tensor's principal value of largest size. A coupling is the size of eQVzz/h, for the isotope's tabulated quadrupole moment Q (Stone, IAEA, INDC(NDS)-0833, 2021).", "Spin–orbit coupling is left out, which can move the gradients at and beside Ta. In our tests it moved some heavy elements' by next to nothing, and Bi's in Bi₂Se₃ by over half."], "caution": "Some of these results are doubtful; see the notes after them.", "values": {"sites": {"Ca": {"Vzz_1e21_V_per_m2": -2.35, "asymmetry": 0.0, "isotope": "43Ca", "quadrupole_coupling_size_MHz": 2.32, "highest_NQR_line_MHz": 0.497}, "Ta": {"Vzz_1e21_V_per_m2": 4.79, "asymmetry": 0.0, "isotope": "181Ta", "quadrupole_coupling_size_MHz": 367, "highest_NQR_line_MHz": 78.7}, "B": {"Vzz_1e21_V_per_m2": 0.39, "asymmetry": 0.0, "Vzz_axis": "along c", "isotope": "11B", "quadrupole_coupling_size_MHz": 0.385, "highest_NQR_line_MHz": 0.193}}}, "structure": {"cell": {"a": 3.1, "c": 7.465}, "sites": [["Ca", "1a", 0, 0, 0], ["Ta", "1b", 0, 0, 0.5], ["B", "4h", "1/3", "2/3", 0.2771]], "relaxed_in": "r²SCAN", "starting_structure": "a calculated one, made by putting other elements into a structure from the Materials Project or the Crystallography Open Database and relaxing it with the learned potential PET-OMat"}, "ground_state": {"method": "r²SCAN", "program": "dft", "energy_above_hull_meV_per_atom": 0, "magnetic_order": "none"}, "notes_on_the_results": {"notes": ["By Löwdin's projections, B's p orbital along the axis of Vzz holds 0.90 electrons, and the two across it 0.85 each on average. These counts move charge from anions to cations, so they compare only between sites with like neighbours, and to about 0.03 electron. In our tests an imbalance of under 0.2 electron followed the gradient poorly.", "At Ca and Ta, a coarser mesh of k-points may change the gradient by up to a quarter, or by 0.04 × 10²¹ V/m² where it is small."]}, "run_times": {"this_property": ["r²SCAN single point with electric field gradients, 2 runs (6 atoms): 12 s (3,600 k-points) and 15 s (7,436 k-points) on 4 vCPUs (AMD EPYC).", "r²SCAN single point (6 atoms, 1,792 k-points): 7 s on 4 vCPUs (AMD EPYC).", "Together these used 2.3 vCPU-minutes."]}}